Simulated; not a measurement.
{"material": "amorphous As₅₀S₅₀", "nominal_atomic_percent": {"As": 50.0, "S": 50.0}, "how_its_cells_were_made": "A learned potential (a NEP) cooled 6 melts of about 100 atoms (starting temperature 1200 K) at 0.7 K/ps, under 0.3 GPa, and another, PET-MAD, annealed them. VASP, in r²SCAN+rVV10 without spin, then relaxed each glass's atoms and volume at 0 K. The melts were cooled under a load, which was chosen to bring six trial glasses near their measured densities. So fast a quench leaves more disorder than a real glass has, and the composition may really crystallise or unmix.", "cell": "Number 5 of 6. One cell's values scatter about the glass's.", "atoms_in_the_cell": {"As": 50, "S": 50}, "structure": {"method": "A learned potential's quench, last relaxed in r²SCAN+rVV10 by our DFT code.", "cubic_cell_side_angstrom": 13.768, "positions_angstrom": {"As": [[7.69, 0.88, 5.96], [4.16, 0.5, 4.8], [3.77, 3.45, 0.16], [9.45, 6.9, 8.58], [13.14, 7.48, 1.08], [5.51, 1.97, 6.36], [13.28, 12.52, 10.93], [12.58, 10.18, 5.2], [4.69, 11.0, 1.82], [12.61, 1.47, 5.91], [7.99, 1.29, 3.49], [7.84, 12.09, 6.34], [4.73, 7.05, 7.96], [7.61, 8.88, 0.61], [1.51, 1.56, 12.23], [12.88, 4.62, 4.32], [2.66, 11.99, 9.11], [5.43, 4.8, 8.82], [3.96, 3.43, 2.68], [5.64, 0.24, 13.16], [6.48, 6.99, 5.19], [1.37, 13.5, 0.14], [6.33, 11.37, 11.39], [1.65, 11.72, 3.08], [1.67, 2.63, 3.03], [6.87, 2.05, 11.93], [7.31, 7.83, 11.29], [5.24, 0.74, 8.52], [11.69, 8.03, 4.25], [0.57, 11.58, 7.73], [12.69, 6.27, 8.6], [9.19, 1.04, 11.92], [3.06, 10.94, 5.1], [8.49, 11.5, 4.03], [3.27, 5.89, 11.72], [11.65, 8.31, 12.26], [8.74, 6.32, 2.71], [13.62, 2.51, 9.43], [12.37, 0.69, 8.27], [9.05, 3.97, 13.77], [0.52, 9.22, 6.8], [12.29, 11.67, 0.42], [11.73, 5.75, 12.06], [9.22, 10.84, 9.4], [3.48, 2.2, 9.67], [9.93, 1.01, 8.76], [2.34, 8.68, 9.99], [10.69, 12.52, 3.45], [2.25, 2.02, 5.39], [9.6, 5.75, 5.03]], "S": [[2.56, 10.31, 1.55], [7.6, 12.44, 9.8], [10.09, 1.94, 13.75], [10.2, 0.95, 3.5], [7.71, 5.26, 6.06], [7.22, 13.01, 2.97], [7.91, 9.17, 8.86], [13.27, 10.7, 9.56], [1.1, 11.78, 12.45], [8.87, 6.31, 10.73], [7.25, 6.86, 13.48], [1.63, 1.18, 8.84], [9.84, 7.96, 5.58], [13.04, 0.0, 0.94], [9.14, 2.25, 6.99], [4.48, 6.19, 5.86], [3.87, 10.06, 9.05], [6.48, 6.23, 3.06], [10.2, 12.02, 1.3], [11.4, 11.97, 12.08], [1.17, 4.8, 3.41], [4.61, 12.98, 11.44], [8.46, 9.58, 12.31], [4.92, 10.29, 4.06], [12.72, 5.38, 0.27], [3.82, 5.71, 0.15], [9.82, 11.71, 7.25], [4.76, 1.3, 2.77], [3.42, 3.91, 8.23], [11.05, 8.35, 0.7], [9.31, 4.19, 2.24], [0.06, 8.46, 12.94], [0.79, 0.29, 5.45], [9.94, 2.58, 10.36], [10.87, 4.98, 8.34], [13.43, 3.54, 6.29], [3.72, 8.09, 11.7], [7.19, 12.33, 13.27], [1.53, 3.29, 13.67], [2.57, 6.92, 8.57], [5.33, 9.18, 0.64], [13.13, 6.65, 5.33], [13.66, 10.27, 3.2], [13.15, 1.92, 11.61], [11.34, 8.12, 8.95], [6.95, 3.11, 0.16], [13.54, 5.84, 10.66], [5.33, 5.09, 11.04], [2.22, 8.87, 5.41], [4.01, 12.88, 7.54]]}}, "density": {"method": "The volume that VASP's r²SCAN+rVV10 gave after the learned potential's quench.", "known_error": "It was about 4% under the measured density in 32 chalcogenide glasses and films.", "g_per_cm3": 3.4}, "thermal_conductivity": {"method": "Calculated by the harmonic theory of Allen and Feldman, in r²SCAN+rVV10 without spin, by our plane-wave PAW DFT code. That relaxed the cell's atoms again at its volume, to 0.003 eV/Å, and found its force constants by perturbation theory, at 300 eV and Γ. They were interpolated to 4×4×4 wavevectors, with the long-ranged forces of the Born charges. A mode's diffusivity sums its couplings to the others by the heat flux, and we gave that sum's delta function a Gaussian's standard deviation of 0.55 meV, which is four spacings of the lower half of the modes. The modes have Bose–Einstein statistics, and the structure is frozen at every temperature. Anharmonicity, the long free paths of sound waves, any electrons' heat and a film's interfaces are left out.", "known_error": "It usually reads low, and it failed its check on changes. For about 35 chalcogenide glasses and films at room temperature, it gave a median of about 0.75 of the measured value, and 0.6 to 1.15 for eight in ten. Most bulk selenides read about 0.7, as did Ge₂Sb₂Te₅, the best-measured film, while one laboratory's films and two Te-rich glasses mostly read high. It followed the changes among bulk Ge–Ga–Se glasses, but among like tellurides it did worse than assuming none. Other temperatures are unchecked, and many such glasses soften or crystallise below 600 K.", "at_300_k_w_per_m_k": 0.198, "along_x_y_and_z_at_300_k_w_per_m_k": [0.179, 0.184, 0.231], "by_temperature_w_per_m_k": {"100 K": 0.167, "150 K": 0.183, "200 K": 0.191, "250 K": 0.195, "300 K": 0.198, "400 K": 0.201, "500 K": 0.202, "600 K": 0.203}}, "dielectric_response": {"method": "Perturbation theory in r²SCAN+rVV10 by our DFT code, on one shifted k-point, with the ions' part from the harmonic modes at Γ. One soft mode can dominate that part in a cell.", "known_error": "These weren't checked against measurements, and defect levels in a quenched cell's gap can inflate them. In 99 chalcogenide cells the electronic constant was a median 6% above that of a method in VASP, and the static one 9%.", "electronic_dielectric_constant": 7.1, "static_dielectric_constant": 9.77, "mean_born_charges_e": {"As": 1.34, "S": -1.34}}, "run_times": ["r²SCAN+rVV10 relaxation, perturbation theory with a field and Allen–Feldman sums in our DFT code (100 atoms): 834 s on 16 vCPUs (AMD EPYC)."]}